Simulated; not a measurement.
{"formula": "CaFe2AmO6", "space_group": "P2_1", "property": "band gap", "method": {"name": "HSE06, without phonons or spin–orbit coupling", "program": "our DFT code", "known_error": "We have no test on such magnets, and in our tests on four magnetic dioxides of actinides HSE06 missed the measured gap by 0.3 eV on average."}, "notes": ["With americium this gap may depend on the code: in our one test, of its diiodide, VASP's was 0.4 eV narrower than our DFT code's.", "Spin–orbit coupling, which is left out, splits a partly filled f shell, and may change this gap markedly.", "Coordinates of k are in the reciprocal axes of the conventional cell.", "The remaining notes are on the crystal's structure and ground state.", "Nearly all the compounds of Am from which the hull is built are copies of like elements' compounds, so a missing competing phase is likelier than usual.", "A partly filled 5f shell has several states in r²SCAN, and a calculation can end in one that is up to 0.1 eV per atom above the lowest, with another gap and another ranking of the magnetic orders. An order of the 5f electrons can distort a crystal far more here than it really does: in our tests it strained a cubic one by 3.5%. In our tests against measurement, r²SCAN bound trivalent americium too weakly, by about 0.8 eV for each Am atom, and tetravalent by 0.4. So it can make americium divalent where it really isn't.", "The ground state's moments on americium are the spins alone, without the orbital moments that spin–orbit coupling brings. In trivalent americium, the usual kind, the orbital moment cancels the spin, so americium may really have no moment.", "r²SCAN puts the filled 5f levels of americium too high and the empty ones too low, so the real gap may be much wider than r²SCAN's, as it was by 1.5 to 2 eV in our tests of three dioxides.", "r²SCAN+U can choose the wrong magnetic order, or give one to a crystal that really has none."], "values": {"band_gap_eV": 2.2, "gap_type": "indirect", "valence_top_at": "zone-boundary point k = (0.5, 0, 0)", "conduction_bottom_at": "zone-boundary point k = (0, 0.5, 0)", "least_direct_gap_eV": 2.25, "least_direct_gap_at": "zone-boundary point k = (0.5, 0, 0)", "band_gap_with_spin_orbit_eV": null, "sizes_of_the_largest_moments_within_atomic_spheres_μB": {"Am": 4.66, "Fe": 3.95}}, "structure": {"cell": {"a": 5.354, "b": 7.681, "c": 5.617, "beta": 90.02}, "sites": [["Ca", "2a", 0.0194, 0, 0.4411], ["Fe", "2a", 0.0068, 0.2421, 0.9924], ["Fe", "2a", 0.4963, 0.2436, 0.5077], ["Am", "2a", 0.4869, 0.9653, 0.9288], ["O", "2a", 0.1204, 0.5014, 0.9638], ["O", "2a", 0.2056, 0.8117, 0.7184], ["O", "2a", 0.2093, 0.1927, 0.7086], ["O", "2a", 0.2957, 0.8115, 0.2084], ["O", "2a", 0.314, 0.1966, 0.192], ["O", "2a", 0.396, 0.4982, 0.451]], "relaxed_in": "r²SCAN+U (U = 2.5 eV on Fe)", "starting_structure": "a guess, made by putting other elements into another crystal's structure, with its cell estimated from like compounds, by learned potentials and a fit to DFT's volumes"}, "ground_state": {"method": "r²SCAN+U", "program": "our DFT code", "energy_above_hull_meV_per_atom": 55, "band_gap_eV": 0.96, "band_gap_with_spin_orbit_eV": 0.79, "magnetic_order": "antiferromagnetic"}, "notes_on_the_results": {"notes": ["HSE06 with spin–orbit coupling isn't set up here for magnets. The change that the coupling makes in r²SCAN+U would leave a gap of 2.03 eV, but what it does to this partly filled shell there needn't hold in HSE06.", "The remaining notes are on the crystal's structure and ground state.", "The crystal's relaxation began in space group P-1 with 20 atoms in the primitive cell, and didn't keep that symmetry."]}, "run_times": {"this_property": ["Our DFT code, HSE06 single point with band energies, 2 runs (20 atoms, 32 k-points, bands at 5 k-points, spin-polarised): 11 min each on 16 vCPUs (Intel Xeon).", "Our DFT code, PBEsol+U single point, 2 runs (20 atoms, 12 k-points, spin-polarised): 29 to 39 s each on 4 vCPUs (Intel Xeon).", "Our DFT code, PBEsol+U search for the lowest filling of the orbitals (20 atoms, 12 k-points, spin-polarised, light settings): 3.3 min on 4 vCPUs (Intel Xeon).", "Together these used 6.2 vCPU-hours."]}}